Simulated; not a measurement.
{"formula": "NiN2Se2", "space_group": "C2/m", "property": "a calculation that gave no result", "of": {"calculation": "the phonons' Boltzmann equation", "settings": {"functional": "r2SCAN", "temperature": 300, "grain": 100}}, "method": {"name": "the phonons' Boltzmann equation, for the crystal as relaxed in r²SCAN+rVV10", "program": "dft"}, "caution": "The crystal's structure or ground state is in some doubt; see the notes after the results.", "structure": {"cell": {"a": 6.052, "b": 3.483, "c": 9.513, "beta": 96.34}, "sites": [["Ni", "2a", 0, 0, 0], ["N", "4i", 0.0442, 0, 0.4528], ["Se", "4i", 0.3559, 0, 0.1322]], "relaxed_in": "r²SCAN+rVV10", "starting_structure": "a calculated one from the Alexandria database"}, "ground_state": {"method": "r²SCAN+rVV10", "program": "dft", "energy_above_hull_meV_per_atom": 43, "magnetic_order": "none"}, "notes_on_the_results": {"notes": ["The conductivity isn't settled, since the fitted force constants miss the harmonic forces by 22.1%, where the limit is 5%. That is a failure of the fit, which can come of displacing a loosely held atom too far, and isn't a finding about the crystal.", "The remaining notes are on the crystal's structure and ground state.", "In r²SCAN+rVV10, a gap as narrow as this crystal's is often half the real one, or less."]}, "run_times": {"this_calculation": ["Drawing of randomly displaced supercells: 1 s on 4 vCPUs (Intel Xeon).", "r²SCAN+rVV10 single point, 222 runs: from 6 s (20 atoms, 42 k-points) to 62 s (30 atoms, 96 k-points) on 16 vCPUs, summing to 61 min.", "phono3py, harmonic phonons, after a fit of force constants to given forces (5 atoms, 2,618 q-points): 31 s on 16 vCPUs (AMD EPYC).", "Together these used 16 vCPU-hours."]}}